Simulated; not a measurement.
{"fragment": "SiICH2CHCH2", "formula": "SiC3H5I", "face": "IrSi(011)", "about": "Part of a network of reactions for the thermal atomic layer deposition of IrSi on itself. The slab was cut from the crystal at rev-vdW-DF2's lattice (a = 5.556, b = 3.295, c = 6.265 Å), and is 7.4 Å thick, with its lowest 50% of atoms held and Si outermost. In rev-vdW-DF2 it had the lowest surface energy, by only 1 to 3%, of 38 endings of 9 low-index faces that aren't polar, each in its smallest cell, at chemical potentials midway between those of the film's equilibria with its two neighbouring solids. In rev-vdW-DF2's tests of this slab with Cl, CO and an adatom, a finer k-mesh than the energies' moved an energy of adsorption by up to 0.03 eV (1.6%), and more held layers by 0.07 eV (4.1%), where the percentages are of those energies' mean size.", "method": "Plane-wave PAW DFT. rev-vdW-DF2 made the structures and vibrations, from starts that learned potentials proposed, and r²SCAN+rVV10, optB88-vdW and RPBE are single points on those structures. optB88-vdW is close kin to rev-vdW-DF2, so their agreement shows little, and RPBE has no dispersion, so it binds large fragments too weakly. A star marks what is adsorbed. Each fragment is alone in its cell on a clean face, where a film that grows is crowded and rough. Energies are electronic, with no zero-point energy unless they say so. The slab is Ir48Si48, with its lowest 48 atoms held, in a cell of 1.57 nm² by 25 Å, with a dipole correction. Its k-mesh is 2×2 shifted for structures and 2×2 shifted for energies, which are extrapolated from a Gaussian smearing of 0.2 eV. Each energy had a search for lower electronic states. rev-vdW-DF2's also tested for a magnet, and the other methods have spin only where it found one. Free molecules and solids were relaxed in rev-vdW-DF2 too, in cells and meshes of their own, and each method has one cutoff for them and the slab. Atoms count as bonded within 1.22 times the sum of their covalent radii plus 0.1 Å, and hollows of different stacking aren't told apart. Wavenumbers are with the slab held still, so by the reduced mass the stretch of a bond to one of its atoms is too low, by up to about half where that atom is much the lighter.", "search": "The learned potential PET-MAD relaxed 112 starts, which were made by docking it at random sites. It then tried 96 changes to the lowest. Another learned potential relaxed 144 more starts. DFT relaxed 5 of the proposed structures.", "known_errors": ["Against 9 binding energies of H, O and small molecules on Ru, Rh and Ir, derived from measurements, the mean absolute error was 0.33 eV (29% of the mean size) in rev-vdW-DF2, 0.49 (43%) in r²SCAN+rVV10, 0.33 (29%) in optB88-vdW and 0.29 (25%) in RPBE. In rev-vdW-DF2, all of them were too strong. RPBE's error is mostly that of NH₃ and two alkanes, which it binds too weakly or not at all. In rev-vdW-DF2, 7 differences between them of over 0.2 eV (0.61 on average) were 25% off, and 100% had the right sign. So rev-vdW-DF2 missed our pass mark (0.2 eV and 25%, with differences under 50% off and 85% right in sign). Trends between faces are barely tested. No measured case had a halogen, a precursor or a large ligand, or was on Mo or a compound.", "A random 75 early fragments were searched again, about three times as hard and from another seed. In rev-vdW-DF2 that found a state over 0.1 eV lower (3% of a mean formation energy) in 6 of them, by at most 0.8 eV. The larger ones among them had had about 50 to 65 starts on PET-MAD, where later ones have 112."], "first_starts_that_became_something_else_on_PET-MAD": {"SiCH2CHCH2* + I*": 7, "cyclo[CH(CH2)CH2SiI]*": 4, "CH2CHCH2* + SiI*": 1, "cyclo[CH(CH2)CH2Si]* + I*": 1, "others": 2}, "formation_energy_eV": {"reaction": "3 CH4(g) + SiH4(g) + HI(g) → SiICH2CHCH2* + 6 H2(g)", "rev-vdW-DF2": -0.39, "r²SCAN+rVV10": -0.51, "optB88-vdW": -0.18, "RPBE": 1.46, "range": "1.97 eV, 310% of their mean size (0.33 eV without RPBE)", "signs": "differ, but only by RPBE's"}, "in_rev-vdW-DF2": {"bonded": "C to 1 Ir; C to 1 Si; Si to 2 Ir; I to 1 Si", "bonds_to_the_slab_Å": {"C1–Ir(s)": [2.19], "C4–Si(s)": [1.92], "Si9–Ir(s)": [2.33, 2.34], "I10–Si(s)": [2.83]}, "own_bonds_Å": {"C1–C4": 1.54, "C4–C6": 1.53, "C6–Si9": 1.9, "Si9–I10": 2.64}, "bader_charge_e": 0.03, "bader_charges_e": {"C1": -0.12, "C4": -0.59, "C6": -0.66, "Si9": 1.73, "I10": -0.39}, "work_function_eV": {"clean": 4.95, "with_it": 4.54}, "d_band_centre_of_the_bonded_atoms_when_clean_eV": -2.1, "largest_move_of_a_slab_atom_Å": 0.25, "poses_and_their_eV_above_it_on_the_structures_mesh": [["C to 1 Ir; C to 1 Si; Si to 2 Ir; I to 1 Si", 0.0], ["C to 1 Ir; C to 1 Si; Si to 2 Ir; I to 1 Si", 0.11], ["C to 1 Si (×2); Si to 2 Ir; I to 1 Ir", 0.12], ["C to 1 Si; Si to 2 Ir; I to 1 Si", 0.3]], "structure_Å": "C1 0.00 0.00 1.40; H2 0.76 0.59 1.93; H3 -0.96 0.53 1.53; C4 -0.11 -1.45 1.90; H5 0.70 -1.68 2.61; C6 -1.47 -1.78 2.53; H7 -1.40 -2.67 3.17; H8 -1.85 -0.96 3.16; Si9 -2.74 -2.29 1.20; I10 -4.76 -3.13 2.68; Ir(s) 0.47 0.04 -0.74; Si(s) 0.27 -2.26 0.20; Ir(s) -3.74 -1.41 -0.71; Ir(s) -1.80 -3.44 -0.60; Si(s) -5.73 -2.61 0.08"}, "run_times": ["a search for a fragment's poses with the learned potential PET-MAD (106 atoms): 923 s on 16 vCPUs (Intel Xeon).", "relaxations with a learned potential, and not DFT (106 atoms): 16 s on one shared H100.", "rev-vdW-DF2 relaxation of a slab, 6 runs (96 to 106 atoms): 55 to 450 s each on 16 vCPUs (AMD EPYC, Intel Xeon).", "rev-vdW-DF2 single point on a slab, with a search for lower electronic states, 3 runs (96 to 106 atoms): 29 to 276 s each on 16 vCPUs (AMD EPYC).", "r²SCAN+rVV10 single point on a slab, with a search for lower electronic states, 2 runs (96 to 106 atoms): 116 to 140 s each on 16 vCPUs (AMD EPYC).", "optB88-vdW single point on a slab, with a search for lower electronic states, 2 runs (96 to 106 atoms): 31 to 177 s each on 16 vCPUs (AMD EPYC, Intel Xeon).", "RPBE single point on a slab, with a search for lower electronic states, 2 runs (96 to 106 atoms): 21 to 36 s each on 16 vCPUs (AMD EPYC).", "rev-vdW-DF2 force constants of an adsorbate by finite differences in the DFT code, 2 runs (106 atoms): 608 to 901 s each on 16 vCPUs (AMD EPYC)."]}